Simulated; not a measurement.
{"formula": "Ba2NiRuO6", "space_group": "Fm-3m", "property": "Mössbauer parameters", "of": {"nucleus": "99Ru"}, "method": {"name": "r²SCAN", "program": "dft", "known_error": "In our tests its isomer shifts missed 11 measured ones by 0.06 mm/s on average, of a range of 1.9."}, "notes": ["The parameters are for atoms at rest. Velocities are for the γ ray of 89.4 keV. They are calculated without the U, on the structure and in the magnetic order that r²SCAN+U gave.", "The hyperfine field rests on the calculated magnetic order, leaves out its orbital and dipolar parts, which can be as large, and isn't given as a value. In our tests on two oxides, with parallel spins, it was 0.9 and 2.9 times the measured one.", "The isomer shift is against Ru metal, from the density at the nucleus by a straight line that is fitted to the measured shifts of 11 sites. Four of those are complex ions, which we calculated in salts of our own choice.", "The remaining notes are on the crystal's structure and ground state.", "r²SCAN+U can choose the wrong magnetic order, or give one to a crystal that really has none."], "caution": "The crystal's structure or ground state is in some doubt; see the notes after the results.", "structure": {"cell": {"a": 8.025}, "sites": [["Ba", "8c", 0.25, 0.25, 0.25], ["Ni", "4a", 0, 0, 0], ["Ru", "4b", 0.5, 0.5, 0.5], ["O", "24e", 0.2597, 0, 0]], "relaxed_in": "r²SCAN+U (U = 2.4 eV on Ni)", "starting_structure": "a calculated one from the Alexandria database"}, "values": {"sites": {"Ru": {"isomer_shift_mm_per_s": 0.19, "quadrupole_coupling_mm_per_s": 0, "contact_hyperfine_field_T": null}}}, "ground_state": {"method": "r²SCAN+U", "program": "dft", "energy_above_hull_meV_per_atom": 21, "magnetic_order": "ferromagnetic"}, "notes_on_the_results": {"notes": ["At Ru the calculation gives a contact hyperfine field of −19.9 T, counted as positive along the crystal's net spin moment.", "By Löwdin's projections, Ru's d orbitals hold 5.97 electrons. These counts move charge from anions to cations, so they compare only between sites with like neighbours, and to about 0.03 electron.", "The remaining notes are on the crystal's structure and ground state.", "Learned potentials relaxed some other structures of this formula and put them higher, and DFT didn't calculate them, so one may still be lower.", "The Ru ions lie on a symmetry axis and, by a rough count from the net moment, may have their d level partly filled. Uniform strains that split it led to no clearly lower state, but no run started from a Jahn–Teller distortion that alternates from ion to ion. So r²SCAN+U could have missed a gap that needs such a distortion, or an order of the orbitals or charges.", "The electrons with a U may settle in several states, and this is the lowest that a search found in this cell.", "The crystal comes out as a metal with its U, which suits insulators: a U favours moments, and an order of charges or orbitals that would open a gap can be missed.", "The ground state leaves out spin–orbit coupling, which is strong on Ru, and can change or remove the moments, and with them the order and any gap."]}, "run_times": {"this_property": ["r²SCAN single point, 3 runs (10 atoms, spin-polarised): from 14 s (4×4×4 k-mesh) to 32 s (9×9×9 k-mesh) on 4 vCPUs (Intel Xeon), summing to 75 s.", "r²SCAN single point with electric field gradients (10 atoms, 15×15×15 k-mesh, spin-polarised): 37 s on 16 vCPUs (Intel Xeon).", "r²SCAN single point with electric field gradients (10 atoms, 11×11×11 k-mesh, spin-polarised): 56 s on 4 vCPUs (Intel Xeon).", "Together these used 19 vCPU-minutes."]}}